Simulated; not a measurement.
{"formula": "Na3In3RhO8", "space_group": "R-3m", "property": "magnetic ground state among collinear orders", "method": {"name": "r²SCAN", "program": "dft", "known_error": "On insulators without a U in our tests, it told rightly whether a magnet has a net moment or is an antiferromagnet in 124 of 135, missed measured ordered moments by 0.4 μB on average, and gave an order to 9 of 22 that really have none. Its competing phases and elements may have used any of our builds. Put on one zero, their energies agreed within 0.13 meV per atom in nine of ten, but about one magnetic run in fifty ended in another state."}, "notes": ["The moments are spins alone, and a site's is that within a sphere whose radius is about 0.4 of its atom's shortest bond. That holds only a third to three quarters of a 4d or 5d ion's spin.", "A label such as O2 counts that element's sites, in the structure's order."], "caution": "Some of these results are doubtful; see the notes after them.", "structure": {"cell": {"a": 6.409, "c": 16.249}, "sites": [["Na", "9d", 0.5, 0, 0.5], ["In", "9e", 0.5, 0, 0], ["Rh", "3a", 0, 0, 0], ["O", "6c", 0, 0, 0.2624], ["O", "18h", 0.1543, 0.8457, 0.0663]], "relaxed_in": "r²SCAN", "starting_structure": "a calculated one from the Alexandria database"}, "values": {"magnetic_order": "ferromagnetic", "kind_of_order_is_decided_in_this_method": false, "net_moment_μB_per_formula_unit": 1.0, "magnetisation_T": 0.06, "site_moments_μB": {"Rh": 0.59, "O2": 0.03}, "list_of_orders": [{"order": "parallel spins", "energy_meV_per_magnetic_atom": 0}, {"order": "spins opposed in none of the Rh–Rh pairs at 6.41 Å and all at 6.56 Å", "energy_meV_per_magnetic_atom": 0.8}, {"order": "spins opposed in 2/3 of the Rh–Rh pairs at 6.41 Å and 1/3 at 6.56 Å", "energy_meV_per_magnetic_atom": 1.4}, {"order": "spins opposed in 2/3 of the Rh–Rh pairs at 6.41 Å and 2/3 at 6.56 Å", "energy_meV_per_magnetic_atom": 1.6}]}, "ground_state": {"method": "r²SCAN", "program": "dft", "energy_above_hull_meV_per_atom": 29}, "notes_on_the_results": {"notes": ["By their coarse meshes of k-points, the list's energies can be several meV off.", "The magnetic order is undecided, since the lowest states are too close to rank with confidence. One of them has opposed spins and no net moment, and the values are for another.", "This is the lowest state found from five collinear starts. The list's distances and energies, per Rh, are from rougher runs with fewer k-points, on the structure relaxed from parallel spins. With the full k-points, and relaxed only where that promised a gain, the best other state lies 0.8 meV per Rh higher. In the rougher runs, an opposed order at +1.4 meV per Rh has a gap in r²SCAN that is 0.10 eV wider than parallel spins'. The list leaves out the state without moments, which lies at +256.", "Without a U, the gap in r²SCAN of a compound with moments on an open d shell can be several times too narrow.", "The ground state leaves out spin–orbit coupling, which is strong on Rh, and can change or remove the moments, and with them the order and any gap."]}}